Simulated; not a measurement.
{"formula": "Fe6Ge5", "space_group": "C2/m", "property": "surface energy and work function", "of": {"face": "(0 0 1)", "terminations": ["Fe, with 2 Ge at 0.85 Å beneath it as cut", "2 Ge, with 2 Fe at 0.26 Å beneath it as cut"]}, "method": {"name": "r²SCAN on a slab", "program": "dft", "known_error": "In our r²SCAN tests on four faces of Fe and Ni, work functions were 0.25 to 1.0 eV too low, and Fe's mean surface energy matched measurement; other magnets' are untested."}, "notes": ["The slab was started in the crystal's magnetic order, and no other was tried at the face.", "The surface stress is rough: in our test on one face of a metal, it went from 0.8 to 1.9 N/m with the mesh and the thickness.", "The moments are sizes, for each element's outermost atoms, however deep those lie. Each is within a sphere whose radius is about 0.4 of its atom's shortest bond, so a change in that bond at the face changes the value by that alone.", "The cut breaks 33.2 Fe–Ge (2.43 to 2.98 Å) and 10.2 Fe–Fe (2.68 to 2.71 Å) bonds per nm², for the two new faces together.", "The slab's two sides differ, so its energy and stress are their means, and any pair of numbers is in the order of the terminations.", "The slab is bare and stoichiometric. A learned potential (PET-OMat) chose its cut and starting positions, from which r²SCAN relaxed it, with its middle held. A reconstruction may have been missed, and no other thickness was tried.", "The remaining notes are on the crystal's structure and ground state.", "r²SCAN puts the magnetic metals Cr, Fe and Co too low in energy beside many of their compounds, so one that has been made can seem unstable, most of all where that element is among its competing phases.", "r²SCAN can give a metal moments that are too large, or that the real one lacks, and can choose the wrong order."], "values": {"mean_surface_energy_J_per_m2": 1.29, "work_function_eV": [4.2, 4.47], "mean_tensile_surface_stress_averaged_over_directions_N_per_m": 1.1, "outer_atoms_move_out_from_slab_middle_A": [{"Fe": -0.39}, {"Ge": -0.01}], "moment_within_spheres_of_topmost_atoms_μB": [{"Fe": 3.0}, {"Fe": 2.73}], "their_moment_within_spheres_in_the_crystal_μB": [{"Fe": 1.87}, {"Fe": 2.51}]}, "structure": {"cell": {"a": 9.848, "b": 7.941, "c": 7.772, "beta": 107.58}, "sites": [["Fe", "4e", 0.25, 0.25, 0], ["Fe", "4g", 0, 0.2514, 0], ["Fe", "4i", 0.0634, 0, 0.7728], ["Fe", "4i", 0.387, 0, 0.52], ["Fe", "8j", 0.1988, 0.247, 0.3231], ["Ge", "4i", 0.1386, 0, 0.5018], ["Ge", "4i", 0.151, 0, 0.1108], ["Ge", "4i", 0.346, 0, 0.8849], ["Ge", "8j", 0.0603, 0.3024, 0.7123]], "relaxed_in": "r²SCAN", "starting_structure": "a calculated one from the Materials Project", "slab": {"atoms": 44, "thickness_A": 14.8, "surface_cell": {"a": 6.33, "b": 6.33, "gamma": 102.2}}}, "ground_state": {"method": "r²SCAN", "program": "dft", "energy_above_hull_meV_per_atom": 103, "magnetic_order": "ferromagnetic"}, "notes_on_the_results": {"notes": ["Another cut of this face gives 1.32 J/m², as the mean of its two sides."]}, "run_times": {"this_property": ["The learned potential PET-OMat, first guess at the structure, which DFT may not use (22 atoms): 7 s on 4 vCPUs (Intel Xeon).", "The learned potential PET-OMat, screening and relaxations of candidate slabs, 4 runs (at most 96 atoms): from 45 s (1 face) to 5.2 min (12 faces) on 16 vCPUs, summing to 10 min.", "r²SCAN relaxation in a fixed cell, 5 runs (spin-polarised, cell with vacuum): from 4.7 min (44 atoms, 36 k-points, 7 steps) to 35 min (88 atoms, 18 k-points, 16 steps) on 16 vCPUs (AMD EPYC), summing to 71 min.", "r²SCAN relaxation in a fixed cell (88 atoms, 20 k-points, spin-polarised, cell with vacuum, 8 steps): 12 min on 32 vCPUs (AMD EPYC).", "r²SCAN single point, 9 runs (spin-polarised): from 1.7 min (22 atoms, 9×9×9 k-mesh) to 9.3 min (44 atoms, 385 k-points) on 16 vCPUs, summing to 51 min.", "r²SCAN single point, 2 runs (88 atoms, spin-polarised, cell with vacuum): 9.1 min (45 k-points) and 9.5 min (35 k-points) on 32 vCPUs (AMD EPYC).", "Together these used 52 vCPU-hours.", "These runs were for 6 cuts of its faces together."]}}